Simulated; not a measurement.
{"title": "On bare monoclinic HfO₂(-111), one Hf atom takes 4 SCH₃", "sort": "removal by an acid", "process": "A model of a step in thermal atomic layer etching. Materials and reagents are varied systematically, so this pair needn't be a known or workable etch.", "surface": "bare monoclinic HfO₂(-111). The reacting atom is one of the top Hf atoms, chosen for its low coordination. It starts with 6 O as neighbours.", "notation": "Each energy is that of its equation's right side less the left, so it's negative where energy is released. What isn't in square brackets is a gas.", "series": [{"series": "On oxides, a metal atom takes 4 SCH₃", "what_changes": "the surface", "here": "bare monoclinic HfO₂(-111)"}, {"series": "On bare monoclinic HfO₂(-111), one Hf atom takes 4 of an anionic ligand", "what_changes": "the ligand", "here": "SCH₃"}, {"series": "On bare monoclinic HfO₂(-111), one Hf atom takes one SCH₃ after another", "what_changes": "their number", "here": 4}, {"series": "On oxides, a metal atom takes as many SCH₃ as its valence", "what_changes": "the surface", "here": "bare monoclinic HfO₂(-111)"}], "method": {"slab": "The slab was cut from the bulk crystal, with 3 trilayers, of which the lowest is held. Its back is bare and relaxed. For this record DFT relaxed all but the 36 held atoms of the slab's 108 (Hf₃₆O₇₂), in a periodic cell of 11.87 by 12.09 Å at 114° (1.31 nm²) that is 27.5 Å high.", "dft": "Plane-wave PAW DFT in our DFT code, with a cutoff of 570 eV (around which the plane waves fade out), the Γ point alone, Gaussian smearing of 0.02 eV and a dipole correction. Each gas is one molecule in a box, at the same cutoff. Structures were converged on r²SCAN+rVV10's own forces, to 0.03 eV/Å unless a doubt says otherwise, by our optimiser, in which a learned potential only chooses the next point. Each energy is then a single point with a search for lower electronic states, magnetic ones included. The values in HSE06-D3(BJ), rev-vdW-DF2, RPBE and ωB97M-V are such single points on r²SCAN+rVV10's structures, and not those methods' own minima or saddles. RPBE has no dispersion term, so can put a state that dispersion binds, as it does a large adsorbed molecule, far too high.", "search": "Each changed surface was searched with the potential PET-MAD-S 1.6, learned from r²SCAN without spin, with D3(BJ) added, in 432 to 576 relaxations from random starts, short hot dynamics, ligands placed anew, hops of anions and hops of protons. Only forms in which every ligand is whole and bonded to the reacting atom, and no other metal atom has moved by over 1.6 Å, were counted. Those counts include a deeper search, from new starts and with more moves of anions, for the surface with 3 SCH₃ on its Hf atom and 3 H on its O atoms, the surface with 4 SCH₃ on its Hf atom and 4 H on its O atoms and the surface without its Hf atom and with 4 H in its place. For the surface with 4 SCH₃ on its Hf atom and 4 H on its O atoms, DFT also relaxed a form that was found from another start, or on the matching slab of Zr. The vacancy was also searched without the limit on moves, which gained 0.1 eV at most. More starts were then made from these states' forms and their relatives' (with other ligands, or more or fewer, on this slab or a like one), and most were first relaxed and ranked with a second learned potential. Such a start led DFT to the given form of [the surface with 3 SCH₃ on its Hf atom and 3 H on its O atoms]. This record's counts and times leave out that ranking, and the starts that weren't kept. Molecules' shapes and spins were searched with the learned potential OrbMol-v2. DFT relaxed the lowest one or few of each, and its own lowest is given. A lower form may exist.", "crystal": "The bulk crystal is HfO₂ in the space group P2_1/c, relaxed in r²SCAN+rVV10, with a 4×4×4 mesh of k-points."}, "known_errors": ["This sort missed our check against whether acetylacetone etches oxide powders continuously, a little or not at all, which tests only an order. Over 9 cases, the energy of an atom's whole removal from one flat face in r²SCAN+rVV10 put 7 of 20 like pairs (35%) in the measured order, where the mark was 75% and chance gives 50%. So these energies alone don't tell which oxides an acid etches. No other acid was tested. Split afterwards, 4 of 6 pairs of one valence were right, but only 3 of the other 14. The likely reason is that these energies lack the entropy of the gas that is used up, and so favour a metal that takes more ligands.", "A search with twice the effort and another seed led DFT to a form of one of the changed surfaces over 0.1 eV lower in 11 of 46 repeated cases (by up to 1.33 eV). Those repeats were made without any deeper search. On halides, slabs with 1.5 to 2.1 times the atoms changed 12 cases' energies by 0.076 eV on average (2.1% of their mean size), and by at most 0.22. VASP, on the same structures and where it found the same total moments, changed 26 cases' energies by 0.035 eV on average (1.3% of their mean size), and by at most 0.18. A finer k-mesh changed 24 cases' energies by 0.007 eV on average (0.2% of their mean size), and by at most 0.08.", "With two or more ligands on the atom, one search alone can miss a far lower form. ", "Molecules and crystals passed our check of the changes between like cases, against measured or tabulated enthalpies, which include the vibrations that these energies lack. r²SCAN+rVV10's mean errors, with their shares of the enthalpies' mean size, were 0.17 eV (5%) for 19 sublimations of halides, 0.10 eV (9%) for 13 gaseous dimers and adducts, 0.31 eV (33%) for 9 gas reactions that each exchange two to four F for Cl (half of it from InF₃ alone) and 0.33 eV (35%) for 4 reactions that form gaseous acetylacetonates. In the first two groups its values mostly lie above the enthalpies. On r²SCAN+rVV10's structures the four shares were 4, 8, 50 and 52% in HSE06-D3(BJ); 11, 10, 39 and 46% in rev-vdW-DF2; 43, 42, 41 and 53% in RPBE; 4, 5, 35 and 24% in ωB97M-V.", "Energies are electronic ones, extrapolated to no smearing, with no zero-point, thermal or entropy terms and no spin–orbit coupling. They hold for this slab and coverage, and the slab's size wasn't varied for this case.", "These are differences between minima. No barrier was calculated, nor any decomposition of the ligands, and each gas is the one written molecule, though some would condense or form larger ones."], "values": [{"quantity": "energy to take up the last ligand from its acid", "definition": "[the surface with 3 SCH₃ on its Hf atom and 3 H on its O atoms] + CH₃SH → [the surface with 4 SCH₃ on its Hf atom and 4 H on its O atoms]", "eV": {"r²SCAN+rVV10": -0.62, "HSE06-D3(BJ)": -0.71, "rev-vdW-DF2": -0.67, "ωB97M-V": -0.57}}, {"quantity": "energy for the atom to leave with its ligands", "definition": "[the surface with 4 SCH₃ on its Hf atom and 4 H on its O atoms] → [the surface without its Hf atom and with 4 H in its place] + Hf(SCH₃)₄", "eV": {"r²SCAN+rVV10": 5.16, "HSE06-D3(BJ)": 5.63, "rev-vdW-DF2": 4.48, "RPBE": 1.71, "ωB97M-V": 5.5}, "agreement": "The 4 methods with dispersion agree on the sign, and span 1.15 eV, or 22% of r²SCAN+rVV10's value. RPBE, without dispersion, has the same sign as r²SCAN+rVV10."}, {"quantity": "energy of the whole removal from this site", "definition": "[the starting surface] + 4 CH₃SH → [the surface without its Hf atom and with 4 H in its place] + Hf(SCH₃)₄", "eV": {"r²SCAN+rVV10": 1.13, "HSE06-D3(BJ)": 1.14, "rev-vdW-DF2": 1.14, "RPBE": 1.24, "ωB97M-V": 1.49}, "agreement": "The 4 methods with dispersion agree on the sign, and span 0.36 eV, or 32% of r²SCAN+rVV10's value. RPBE, without dispersion, has the same sign as r²SCAN+rVV10."}, {"quantity": "energy of the whole removal from the bulk crystal", "definition": "[one Hf atom's share of the bulk crystal] + 4 CH₃SH → Hf(SCH₃)₄ + 2 H₂O", "eV": {"r²SCAN+rVV10": 3.64, "HSE06-D3(BJ)": 3.5, "rev-vdW-DF2": 3.31, "RPBE": 2.56, "ωB97M-V": 3.94}, "agreement": "The 4 methods with dispersion agree on the sign, and span 0.63 eV, or 17% of r²SCAN+rVV10's value. RPBE, without dispersion, has the same sign as r²SCAN+rVV10."}], "notes": ["In the search for the surface with 3 SCH₃ on its Hf atom and 3 H on its O atoms, the learned potential met a form 1.27 eV below the given one, in which a ligand was no longer bonded to the reacting atom, and which DFT didn't calculate. That form was passed over, so the state may be metastable.", "With 3 SCH₃, 2 of the surface's own O have changed site. That state's energy includes this, on which the methods can differ much.", "In the search for the surface with 4 SCH₃ on its Hf atom and 4 H on its O atoms, the learned potential met a form 0.15 eV below the given one, in which a ligand was no longer bonded to the reacting atom, and which DFT didn't calculate. That form was passed over, so the state may be metastable.", "With 4 SCH₃, 1 of the surface's own O has changed site. That state's energy includes this, on which the methods can differ much.", "With 4 SCH₃, the Hf atom has moved 2.2 Å from its site, and is already partly removed."], "states": {"about": "All of these are r²SCAN+rVV10's, unless a key names another method. An atom's number is its place in the cell, and a bonded neighbour is any atom within about 1.3 times the sum of the covalent radii. A slab's gap and edges are those of the whole thin slab at its k-points, surface states and underside included, so they aren't the material's own. Where a molecule has no bound empty level, its LUMO is a state of its box. The dipole is the whole cell's, and is positive where its positive end is on top. Numbers differ from state to state. Positions are those of the reacting atom, its ligands and their bonded neighbours, or of the atoms around a vacancy, with the vacuum along +z.", "each": [{"state": "the starting surface", "formula": "Hf₃₆O₇₂", "bonded_neighbours_Å": {"Hf99": "O106 1.97, O75 1.99, O96 2.11, O78 2.24, O102 2.26, O105 2.26"}, "bonds_that_tie_it_to_the_surface_Å": {"Hf99": [1.97, 1.99, 2.11, 2.24, 2.26, 2.26]}, "bader_charges_e": {"Hf99": 2.69}, "gap_eV": {"r²SCAN+rVV10": 4.56, "HSE06-D3(BJ)": 5.67}, "band_edges_from_the_vacuum_eV": {"r²SCAN+rVV10": {"highest_filled": -6.86, "lowest_empty": -2.3}, "HSE06-D3(BJ)": {"highest_filled": -7.54, "lowest_empty": -1.87}}, "dipole_e_Å": 0.0, "positions_Å": "O75 -0.26 2.71 12.28; O78 -3.05 3.57 12.62; O96 0.09 5.15 13.83; Hf99 -1.19 3.47 13.87; O102 -2.40 1.60 14.22; O105 -2.34 5.36 14.33; O106 0.33 2.60 14.77"}, {"state": "the surface with 3 SCH₃ on its Hf atom and 3 H on its O atoms", "formula": "Hf₃₆C₃H₁₂S₃O₇₂", "other_starts_relaxed_by_dft_lie_higher_by_eV": [0.28, 0.91, 0.98, 1.03, 1.16], "bonded_neighbours_Å": {"Hf99": "O75 2.02, O102 2.06, O78 2.09, O105 2.15, S122 2.73, S117 2.74, S112 2.77", "H109": "O108 0.96", "H110": "O106 0.97", "H111": "O96 0.96"}, "bonds_that_tie_it_to_the_surface_Å": {"Hf99": [2.02, 2.06, 2.09, 2.15]}, "ligands'_bonds_to_metal_atoms_Å": ["SCH₃: S112–Hf89 2.75, S112–Hf99 2.77", "SCH₃: S117–Hf82 2.71, S117–Hf99 2.74", "SCH₃: S122–Hf88 2.59, S122–Hf93 2.87, S122–Hf99 2.73"], "rise_from_its_starting_place_Å": 0.14, "bader_charges_e": {"Hf99": 2.57, "S112": -0.67, "S117": -0.64, "S122": -0.66, "sum over the ligands": -1.85}, "gap_eV": {"r²SCAN+rVV10": 3.82, "HSE06-D3(BJ)": 4.71}, "dipole_e_Å": 0.57}, {"state": "the surface with 4 SCH₃ on its Hf atom and 4 H on its O atoms", "formula": "Hf₃₆C₄H₁₆S₄O₇₂", "other_starts_relaxed_by_dft_lie_higher_by_eV": [0.15, 0.36, 0.46, 0.51, 0.57], "bonded_neighbours_Å": {"Hf99": "O105 2.00, O96 2.09, S112 2.48, S122 2.54, S117 2.58, S128 2.72", "H109": "O108 0.97", "H110": "O102 0.97", "H111": "O106 0.97", "H127": "O75 0.97"}, "bonds_that_tie_it_to_the_surface_Å": {"Hf99": [2.0, 2.09]}, "ligands'_bonds_to_metal_atoms_Å": ["SCH₃: S112–Hf99 2.48", "SCH₃: S117–Hf82 2.72, S117–Hf99 2.58", "SCH₃: S122–Hf93 2.72, S122–Hf99 2.54", "SCH₃: S128–Hf89 2.81, S128–Hf99 2.72"], "rise_from_its_starting_place_Å": 1.81, "bader_charges_e": {"Hf99": 2.38, "S112": -0.58, "S117": -0.65, "S122": -0.58, "S128": -0.66, "sum over the ligands": -2.37}, "gap_eV": {"r²SCAN+rVV10": 3.52, "HSE06-D3(BJ)": 4.36}, "band_edges_from_the_vacuum_eV": {"r²SCAN+rVV10": {"highest_filled": -5.45, "lowest_empty": -1.93}, "HSE06-D3(BJ)": {"highest_filled": -5.93, "lowest_empty": -1.57}}, "dipole_e_Å": 0.37, "positions_Å": "O75 -0.23 2.62 12.34; Hf82 1.55 1.74 13.21; Hf89 -4.19 2.10 13.47; Hf93 -1.11 7.13 13.62; O96 0.16 5.36 14.21; Hf99 -1.19 4.74 15.69; O102 -2.30 1.29 14.34; O105 -2.44 5.64 14.41; O106 2.47 7.21 14.92; O108 -5.25 6.25 14.86; H109 -5.29 5.57 15.55; H110 -1.68 1.88 14.79; H111 1.94 7.34 15.72; S112 -1.38 4.33 18.12; C113 0.24 4.83 18.81; H114 0.30 4.47 19.84; H115 1.06 4.40 18.24; H116 0.34 5.91 18.80; S117 0.47 2.79 15.47; C118 0.44 1.47 16.72; H119 -0.01 1.87 17.63; H120 -0.14 0.62 16.36; H121 1.46 1.15 16.91; S122 -0.46 7.11 16.26; C123 -1.79 7.88 17.22; H124 -2.76 7.67 16.77; H125 -1.62 8.95 17.25; H126 -1.78 7.47 18.23; H127 -1.05 2.99 12.72; S128 -3.56 3.43 15.86; C129 -3.63 2.07 17.07; H130 -4.51 1.45 16.85; H131 -2.74 1.45 17.00; H132 -3.71 2.49 18.07"}, {"state": "CH₃SH", "formula": "CH₄S", "bonded_neighbours_Å": {"H1": "S2 1.34"}, "bader_charges_e": {"H1": -0.06, "S2": 0.02}}, {"state": "the surface without its Hf atom and with 4 H in its place", "formula": "Hf₃₅H₄O₇₂", "other_starts_relaxed_by_dft_lie_higher_by_eV": [0.09, 0.2], "bonded_neighbours_Å": {"H108": "O96 0.98", "H109": "O75 0.97", "H110": "O105 0.96", "H111": "O107 0.96", "O75": "H109 0.97, Hf54 2.10, Hf82 2.17", "O105": "H110 0.96, Hf82 2.00", "O78": "Hf89 2.06, Hf57 2.10, Hf84 2.11", "O96": "H108 0.98, Hf88 2.06, Hf93 2.27", "O104": "Hf93 1.97, Hf84 1.97", "O101": "Hf89 2.02, Hf92 2.03"}, "gap_eV": {"r²SCAN+rVV10": 4.55, "HSE06-D3(BJ)": 5.66}, "dipole_e_Å": 0.05, "positions_Å": "O75 -0.25 2.63 12.32; O78 -3.16 3.58 12.61; O96 0.25 5.31 14.26; O101 -2.56 1.29 14.37; O104 -2.44 5.64 14.39; O105 0.59 2.65 14.92; O107 -5.31 6.28 14.92; H108 0.07 4.40 14.58; H109 -1.04 2.93 12.79; H110 -0.25 2.29 15.24; H111 -5.53 5.53 15.48"}, {"state": "Hf(SCH₃)₄", "formula": "HfC₄H₁₂S₄", "other_starts_relaxed_by_dft_lie_higher_by_eV": [0.05], "bonded_neighbours_Å": {"Hf1": "S17 2.39, S7 2.39, S2 2.40, S12 2.41"}, "bader_charges_e": {"Hf1": 2.12, "S2": -0.54, "S7": -0.55, "S12": -0.58, "S17": -0.56}, "homo_lumo_gap_eV": {"r²SCAN+rVV10": 3.72, "HSE06-D3(BJ)": 4.51}, "positions_Å": "Hf1 9.37 9.75 8.13; S2 10.48 10.45 6.12; C3 11.91 10.82 7.20; H4 12.09 11.90 7.22; H5 11.78 10.49 8.25; H6 12.79 10.30 6.83; S7 7.05 9.39 7.66; C8 6.83 11.16 7.20; H9 7.73 11.76 7.38; H10 6.57 11.22 6.15; H11 6.02 11.57 7.81; S12 9.68 11.34 9.92; C13 8.14 11.14 10.90; H14 8.40 11.36 11.94; H15 7.39 11.86 10.56; H16 7.75 10.13 10.83; S17 10.25 7.65 8.86; C18 10.00 6.79 7.26; H19 9.32 7.32 6.60; H20 9.57 5.81 7.47; H21 10.96 6.68 6.76"}, {"state": "H₂O", "formula": "H₂O", "bonded_neighbours_Å": {"H1": "O2 0.96"}, "bader_charges_e": {"H1": 0.57, "O2": -1.14}}]}, "run_times": ["r²SCAN+rVV10 relaxation in our DFT code, with the learned potential PET-MAD choosing the steps, 21 runs (108 to 132 atoms): 40 to 459 s each on 16 vCPUs (AMD EPYC, AMD EPYC 9755, Intel Xeon).", "r²SCAN+rVV10 single point in our DFT code, with a search for lower electronic states, 21 runs (108 to 132 atoms): 88 to 456 s each on 16 vCPUs (AMD EPYC, AMD EPYC 9755, Intel Xeon, Intel Xeon Platinum 8488C).", "search for low forms with the learned potential PET-MAD and D3(BJ), 10 runs (111 to 132 atoms): 1,250 to 4,848 s each on 16 vCPUs (AMD EPYC, Intel Xeon).", "search for low forms with the learned potential PET-MAD and D3(BJ), 2 runs (108 to 111 atoms): 1,807 to 2,414 s each on 32 vCPUs (AMD EPYC).", "rev-vdW-DF2 single point in our DFT code, with a search for lower electronic states, 5 runs (108 to 132 atoms): 42 to 136 s each on 16 vCPUs (AMD EPYC, AMD EPYC 9755, Intel Xeon 6975P-C).", "RPBE single point in our DFT code, with a search for lower electronic states, 5 runs (108 to 132 atoms): 43 to 142 s each on 16 vCPUs (AMD EPYC, AMD EPYC 9755, Intel Xeon 6975P-C).", "HSE06-D3(BJ) single point in our DFT code, with a search for lower electronic states, 3 runs (108 to 111 atoms): 19 to 24 s each on one H200.", "ωB97M-V single point in our DFT code, with a search for lower electronic states, 3 runs (108 to 111 atoms): 45 to 53 s each on one H200.", "HSE06-D3(BJ) single point in our DFT code, with a search for lower electronic states, 2 runs (126 to 132 atoms): 25 to 28 s each on one H100.", "ωB97M-V single point in our DFT code, with a search for lower electronic states, 2 runs (126 to 132 atoms): 51 to 54 s each on one H100.", "search for a molecule's low forms with the learned potential OrbMol-v2, 3 runs (3 to 21 atoms): 8 to 72 s each on 8 vCPUs (AMD EPYC, Intel Xeon).", "r²SCAN+rVV10 relaxation of a molecule in our DFT code, with the learned potential OrbMol-v2 choosing the steps, 4 runs (3 to 21 atoms): 14 to 188 s each on 16 vCPUs (AMD EPYC, Intel Xeon).", "r²SCAN+rVV10 single point of a molecule in our DFT code, with a search for lower electronic states, 2 runs (3 to 6 atoms): 32 to 41 s each on 8 vCPUs (AMD EPYC).", "rev-vdW-DF2 single point of a molecule in our DFT code, with a search for lower electronic states, 2 runs (3 to 6 atoms): 18 to 25 s each on 8 vCPUs (AMD EPYC).", "RPBE single point of a molecule in our DFT code, with a search for lower electronic states, 2 runs (3 to 6 atoms): 11 to 13 s each on 8 vCPUs (AMD EPYC).", "HSE06-D3(BJ) single point of a molecule in our DFT code, with a search for lower electronic states, 2 runs (3 to 6 atoms): 20 to 25 s each on 8 vCPUs (AMD EPYC).", "ωB97M-V single point of a molecule in our DFT code, with a search for lower electronic states, 2 runs (3 to 6 atoms): 66 to 85 s each on 8 vCPUs (AMD EPYC).", "r²SCAN+rVV10 single point of a molecule in our DFT code, with a search for lower electronic states, 2 runs (21 atoms): 102 to 136 s each on 16 vCPUs (AMD EPYC, Intel Xeon).", "rev-vdW-DF2 single point of a molecule in our DFT code, with a search for lower electronic states (21 atoms): 43 s on 16 vCPUs (Intel Xeon).", "RPBE single point of a molecule in our DFT code, with a search for lower electronic states (21 atoms): 27 s on 16 vCPUs (Intel Xeon).", "HSE06-D3(BJ) single point of a molecule in our DFT code, with a search for lower electronic states (21 atoms): 140 s on 16 vCPUs (Intel Xeon).", "ωB97M-V single point of a molecule in our DFT code, with a search for lower electronic states (21 atoms): 416 s on 16 vCPUs (Intel Xeon).", "r²SCAN+rVV10 single point of the bulk crystal in our DFT code, with a search for lower electronic states (12 atoms): 11 s on 16 vCPUs (AMD EPYC).", "rev-vdW-DF2 single point of the bulk crystal in our DFT code, with a search for lower electronic states (12 atoms): 7 s on 16 vCPUs (AMD EPYC).", "RPBE single point of the bulk crystal in our DFT code, with a search for lower electronic states (12 atoms): 6 s on 16 vCPUs (AMD EPYC).", "HSE06-D3(BJ) single point of the bulk crystal in our DFT code, with a search for lower electronic states (12 atoms): 18 s on one H100.", "ωB97M-V single point of the bulk crystal in our DFT code, with a search for lower electronic states (12 atoms): 25 s on one H200."]}